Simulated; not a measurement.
{"formula": "ScNi5", "space_group": "F-43m", "property": "optical response and colour of a metal", "method": {"name": "r²SCAN", "program": "dft", "known_error": "In our tests on 21 metals, its reflectance near 633 nm missed the measured one by 4 percentage points in the median, but by 19 to 28 in copper, TiN and AuAl₂, and in an earlier test by 38 in VN."}, "notes": ["The spectrum is that of independent particles, without local fields or spin–orbit coupling. The free electrons' damping isn't calculated, but taken as 0.1 eV. The transitions between bands are smeared by 0.1 eV, and their lifetimes, which would smooth peaks and dips, are left out.", "A reflectance is a flat surface's at normal incidence, and the colour is that of its mirror reflection in daylight. They and ε are means over polarisations. The film is free-standing and has that mean ε, and the sunlight is AM1.5G. The sphere is far smaller than the wavelength, and a value for a range is a mean over photon energy.", "These are the figures of the magnetic order that is given, and can change much with that order. The plasma energy and colour can be far off if the moments are false.", "The lowest plasmon is taken as the first energy at which ε₁ rises through zero with an ε₂ under 2, or under 5 if that zero is sharp. The strongest peak of energy loss can lie far higher. Over 8 eV ε₁ often grazes zero, so the plasmon can be many eV wide, and another zero could have counted. Its energy hasn't been tested against measurement.", "The remaining notes are on the crystal's structure and ground state.", "r²SCAN can give a metal moments that are too large, or that the real one lacks, and can choose the wrong order."], "caution": "The crystal's structure or ground state is in some doubt; see the notes after the results.", "structure": {"cell": {"a": 6.636}, "sites": [["Sc", "4a", 0, 0, 0], ["Ni", "4c", 0.25, 0.25, 0.25], ["Ni", "16e", 0.6238, 0.6238, 0.6238]], "relaxed_in": "r²SCAN", "starting_structure": "a calculated one from the Alexandria database"}, "values": {"unscreened_plasma_energy_of_free_electrons_eV": 3.19, "lowest_plasmon_eV": 9.37, "interband_onset_eV": null, "reflectance_percent": {"450 nm": 55, "550 nm": 64, "633 nm": 66, "650 nm": 66}, "permittivity_at_633_nm": {"ε1": -10, "ε2": 24}, "interband_ε2": {"0.5 eV": 98, "0.75 eV": 78, "1 eV": 61, "1.25 eV": 43, "1.5 eV": 35, "2 eV": 23, "3 eV": 13, "5 eV": 8.3}, "plasmonic_quality_−ε1/ε2_at_633_nm": 0.43, "colour_CIELAB": {"L*": 84, "a*": 0, "b*": 8, "C*": 8}, "sunlight_absorbed_by_an_opaque_piece_percent": 34, "daylight_through_a_10_nm_film_percent": 22, "absorption_of_a_small_sphere_in_water_um2_per_um3": {"400 to 700 nm": 16, "700 to 1350 nm": 3.6}, "mean_interband_ε2_from_800_to_2500_nm": 61}, "ground_state": {"method": "r²SCAN", "program": "dft", "energy_above_hull_meV_per_atom": 41, "magnetic_order": "ferromagnetic"}, "notes_on_the_results": {"notes": ["The mean ε₁ first rises through zero at 0.35 eV, but with an ε₂ of 124 that is too damped to count as a plasmon. The lowest zero that is sharp, or has little loss, is the plasmon at 9.37 eV.", "The mean ε₂ of the transitions between bands is already over 1 at 0.3 eV, the lowest energy that is looked at, so no onset is given. A clear window, in which it stays under 1 just above the plasmon, is looked for only where the plasmon lies under 5 eV.", "The absorption of a small sphere of it in water has no strong, clear peak between 0.5 and 5 eV, but rises to 64 μm² per μm³ by 5 eV. The sphere's plasmon needs ε₁ near −3.5 and a small ε₂.", "The remaining notes are on the crystal's structure and ground state.", "Another structure of this formula, a measured one (COD 1523295) in space group P6/mmm, lies 28 meV per atom below the crystal."]}, "run_times": {"this_property": ["r²SCAN single point with independent-particle optics (6 atoms, 12×12×12 k-mesh, 108 bands, k·p interpolation between the k-points, spin-polarised): 1.7 min on 4 vCPUs (AMD EPYC)."]}}